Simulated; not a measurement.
{"layers_of": "Br", "formula": "Br", "series": "Only the coverage changes.", "face": "TaSi₂(10-12)", "about": "Part of a network of reactions for the thermal atomic layer deposition of TaSi2 on itself. The slab was cut from the crystal at rev-vdW-DF2's lattice (a = 4.800, c = 6.586 Å), and is 7.6 Å thick, with its lowest 52% of atoms held and Si outermost. In rev-vdW-DF2 it had the lowest surface energy of 24 endings of 6 low-index faces that aren't polar, each in its smallest cell, at chemical potentials midway between those of the film's equilibria with its two neighbouring solids. In rev-vdW-DF2's tests of this slab with Cl, CO and an adatom, a finer k-mesh than the energies' moved an energy of adsorption by up to 0.009 eV (0.6%), a wider cell (where the site was the same) by 0.01 eV (0.7%), and more held layers by 0.06 eV (3.8%), where the percentages are of those energies' mean size.", "method": "Plane-wave PAW DFT in our DFT code. rev-vdW-DF2 made the structures and vibrations, from starts that learned potentials proposed, and r²SCAN+rVV10, optB88-vdW and RPBE are single points on those structures. optB88-vdW is close kin to rev-vdW-DF2, so their agreement shows little. RPBE has no dispersion, so it binds large fragments too weakly, to the slab and to each other. A star marks what is adsorbed. Energies are electronic, with no zero-point energy unless they say so. PET-MAD ran with D3 dispersion. The slab is Ta27Si60, with its lowest 45 atoms held, in a cell of 1.53 nm² by 25 Å, with a dipole correction. Its k-mesh is 2×2 shifted for structures and 3×3 shifted for energies, which are extrapolated from a Gaussian smearing of 0.2 eV. Each energy had a search for lower electronic states. rev-vdW-DF2's also tested for a magnet, and the other methods have spin only where it found one. Each layer is the lowest that was found with every copy whole and touching the slab, and with no atom of the slab over about 1.8 Å from its site. It has to repeat with the cell, so an order that doesn't fit is missed. Copies may not come within bonding distance, of about 1.25 single bonds, except by metal, Si or B atoms, or as bare P. Nothing here tests a layer against breaking up, or against a compound of the film.", "known_errors": ["Against 9 binding energies of H, O and small molecules on Ru, Rh and Ir, derived from measurements, the mean absolute error was 0.33 eV (29% of the mean size) in rev-vdW-DF2, 0.49 (43%) in r²SCAN+rVV10, 0.33 (29%) in optB88-vdW and 0.29 (25%) in RPBE. In rev-vdW-DF2, all of them were too strong. RPBE's error is mostly that of NH₃ and two alkanes, which it binds too weakly or not at all. In rev-vdW-DF2, 7 differences between them of over 0.2 eV (0.61 on average) were 25% off, and 100% had the right sign. So rev-vdW-DF2 missed our pass mark (0.2 eV and 25%, with differences under 50% off and 85% right in sign). Trends between faces are barely tested. No measured case had a halogen, a precursor or a large ligand, or was on Mo or a compound.", "Against the 7 densest layers seen in vacuum on Ru and Rh, the mean absolute error was 0.10 of a layer (17% of the mean size) in rev-vdW-DF2, 0.14 (23%) in r²SCAN+rVV10, 0.10 (17%) in optB88-vdW and 0.08 (14%) in RPBE. Ours end where one more molecule binds by under 30 kT, partly at assumed temperatures, and Cl's and Br's were 56% and 31% too dense in rev-vdW-DF2, though slow sticking may limit the measured ones. Against 2 measured falls of binding with coverage on Ru, the mean absolute error was 0.18 eV (41% of the mean size) in rev-vdW-DF2, 0.15 (34%) in r²SCAN+rVV10, 0.18 (40%) in optB88-vdW and 0.07 (16%) in RPBE. So rev-vdW-DF2 met our pass mark (20% in the layers, and 0.2 eV and 50% in the falls). No measured case was of a large ligand, or on Mo or a compound.", "For 42 random fragments and faces, a search twice as long from another seed differed by 0.010 eV a copy on average over 216 counts (4% of their mean change with coverage), and 0.24 at worst, where no atom of the slab had moved by over 0.8 Å. Where one had, it was 0.037 eV a copy on average over 69 counts (11% of their mean change with coverage), and 0.23 at worst.", "In 54 random cases with no spin in the narrower cells, VASP's r²SCAN+rVV10 gave the changes in a copy's mean energy with coverage within 0.011 eV of this program's on average (2.4% of their mean size), and 0.05 eV at worst."], "search": "At each count the learned potential PET-MAD began 64 to 96 relaxations, of ordered and random arrangements and of changes to the lowest. Another learned potential also ranked the lowest, with short anneals. DFT relaxed up to 5 of each count, and a lower one may exist.", "reaction": "½ Br2(g) → Br*", "how_to_read": "A further copy's energy is the mean for those added since the row before. Structures have z from the clean slab's highest atom. Only the last listed copy vibrates, with everything else still, and it needn't be a typical one.", "clean_face_in_rev-vdW-DF2": {"sides_Å": [[14.3, 0.0], [-4.64, 10.68]], "repeats_of_its_smallest_cell": 3, "work_function_eV": 4.94, "highest_atoms_Å": "Si 5.92 6.02 -2.36; Si 2.70 2.46 -2.36; Si 9.14 9.58 -2.36; Si 8.87 4.92 -1.91; Si 5.65 1.36 -1.91; Si -2.21 8.48 -1.91; Si 10.40 1.93 -1.41; Si 2.54 9.04 -1.41; Si -0.68 5.49 -1.41; Ta 6.73 8.53 -1.60; Ta 3.51 4.97 -1.60; Ta 0.29 1.41 -1.60; Ta 6.55 3.79 -1.23; Ta 3.32 0.23 -1.23; Ta 9.77 7.35 -1.23; Ta 7.91 0.91 -0.78; Ta 0.05 8.03 -0.78; Ta 11.13 4.47 -0.78; Si 12.21 0.26 -0.68; Si 4.35 7.38 -0.68; Si 1.12 3.83 -0.68; Si 7.38 6.23 -0.38; Si 4.16 2.67 -0.38; Si -3.71 9.79 -0.38; Si 4.90 9.77 -0.04; Si 1.68 6.21 -0.05; Si 12.76 2.65 -0.04; Si 8.87 3.31 0.00; Si 1.00 10.43 0.00; Si -2.22 6.87 0.00"}, "layers": [{"copies": 1, "per_nm²": 0.7, "each_further_copy_eV": {"rev-vdW-DF2": -1.92, "r²SCAN+rVV10": -2.11, "optB88-vdW": -1.9, "RPBE": -1.51, "range": "0.60 eV, 32% of their mean size (0.21 eV without RPBE)", "signs": "agree"}, "in_rev-vdW-DF2": {"copies_by_their_bonds": {"Br to 1 Si and 1 Ta": 1}, "bonds_to_the_slab_Å": {"Br–Si": "2.38", "Br–Ta": "2.77"}, "mean_bader_charge_e": -0.57, "work_function_eV": 4.83, "largest_move_of_a_slab_atom_Å": 0.2, "the_last_copy's_wavenumbers_cm-1": "59 98 163", "structure_Å": "Br 6.69 0.65 1.71"}}, {"copies": 4, "per_nm²": 2.6, "each_further_copy_eV": {"rev-vdW-DF2": -1.93, "r²SCAN+rVV10": -2.14, "optB88-vdW": -1.92, "RPBE": -1.49, "range": "0.65 eV, 35% of their mean size (0.22 eV without RPBE)", "signs": "agree"}, "mean_of_all_copies_eV": {"rev-vdW-DF2": -1.93, "r²SCAN+rVV10": -2.13, "optB88-vdW": -1.92, "RPBE": -1.49}, "in_rev-vdW-DF2": {"copies_by_their_bonds": {"Br to 1 Si and 1 Ta": 4}, "bonds_to_the_slab_Å": {"Br–Si": "2.37 to 2.42", "Br–Ta": "2.78 to 2.82"}, "to_the_nearest_other_copy_Å": "3.69 to 4.82", "mean_bader_charge_e": -0.57, "work_function_eV": 4.58, "largest_move_of_a_slab_atom_Å": 0.23, "the_last_copy's_wavenumbers_cm-1": "61 96 163", "structure_Å": "Br -1.20 7.77 1.70; Br 6.71 0.55 1.70; Br 3.18 1.52 1.28; Br 9.92 4.15 1.72"}}, {"copies": 6, "per_nm²": 3.9, "each_further_copy_eV": {"rev-vdW-DF2": -1.84, "r²SCAN+rVV10": -2.03, "optB88-vdW": -1.82, "RPBE": -1.32, "range": "0.71 eV, 41% of their mean size (0.21 eV without RPBE)", "signs": "agree"}, "mean_of_all_copies_eV": {"rev-vdW-DF2": -1.9, "r²SCAN+rVV10": -2.1, "optB88-vdW": -1.88, "RPBE": -1.44}, "in_rev-vdW-DF2": {"copies_by_their_bonds": {"Br to 1 Si and 1 Ta": 6}, "bonds_to_the_slab_Å": {"Br–Si": "2.37 to 2.40", "Br–Ta": "2.78 to 2.83"}, "to_the_nearest_other_copy_Å": "3.66", "mean_bader_charge_e": -0.57, "work_function_eV": 4.47, "largest_move_of_a_slab_atom_Å": 0.22, "the_last_copy's_wavenumbers_cm-1": "80 84 152", "structure_Å": "Br 9.67 8.66 1.30; Br -1.13 7.68 1.71; Br 6.73 0.56 1.71; Br 3.23 1.55 1.30; Br 9.95 4.12 1.71; Br 6.45 5.10 1.30"}}, {"copies": 8, "per_nm²": 5.2, "each_further_copy_eV": {"rev-vdW-DF2": -1.87, "r²SCAN+rVV10": -2.01, "optB88-vdW": -1.92, "RPBE": -1.57, "range": "0.44 eV, 24% of their mean size (0.14 eV without RPBE)", "signs": "agree"}, "mean_of_all_copies_eV": {"rev-vdW-DF2": -1.89, "r²SCAN+rVV10": -2.07, "optB88-vdW": -1.89, "RPBE": -1.47}, "in_rev-vdW-DF2": {"copies_by_their_bonds": {"Br to 1 Si and 1 Ta": 6, "Br to 1 Si": 2}, "bonds_to_the_slab_Å": {"Br–Si": "2.30 to 2.38", "Br–Ta": "2.77 to 2.83"}, "to_the_nearest_other_copy_Å": "3.68 to 3.91", "mean_bader_charge_e": -0.58, "work_function_eV": 4.86, "largest_move_of_a_slab_atom_Å": 0.37, "the_last_copy_is_bonded": "Br to 1 Si and 1 Ta", "the_last_copy's_wavenumbers_cm-1": "68 103 171", "structure_Å": "Br 6.73 0.55 1.70; Br 6.47 5.12 1.30; Br 2.35 5.81 2.31; Br 9.71 8.67 1.31; Br 10.03 4.05 1.70; Br 13.48 2.32 2.31; Br 3.22 1.57 1.29; Br -1.05 7.58 1.70"}}, {"copies": 10, "per_nm²": 6.5, "each_further_copy_eV": {"rev-vdW-DF2": -1.44, "r²SCAN+rVV10": -1.55, "optB88-vdW": -1.49, "RPBE": -0.99, "range": "0.56 eV, 41% of their mean size (0.11 eV without RPBE)", "signs": "agree"}, "mean_of_all_copies_eV": {"rev-vdW-DF2": -1.8, "r²SCAN+rVV10": -1.97, "optB88-vdW": -1.81, "RPBE": -1.37}, "in_rev-vdW-DF2": {"copies_by_their_bonds": {"Br to 1 Si and 1 Ta": 6, "Br to 1 Si": 4}, "bonds_to_the_slab_Å": {"Br–Si": "2.29 to 2.49", "Br–Ta": "2.72 to 2.84"}, "to_the_nearest_other_copy_Å": "3.30 to 3.89", "mean_bader_charge_e": -0.57, "work_function_eV": 5.16, "largest_move_of_a_slab_atom_Å": 0.48, "the_last_copy_is_bonded": "Br to 1 Si", "the_last_copy's_wavenumbers_cm-1": "57 98 177", "structure_Å": "Br -1.06 7.58 1.69; Br 5.59 9.45 2.32; Br 6.81 0.47 1.69; Br 6.20 4.95 1.29; Br 10.08 3.90 1.69; Br 2.40 5.89 2.31; Br 3.28 1.59 1.27; Br 8.87 7.19 1.38; Br -0.77 2.72 2.35; Br 0.75 -0.62 1.94"}}, {"copies": 12, "per_nm²": 7.9, "mean_of_all_copies_eV": {"rev-vdW-DF2": -1.68, "r²SCAN+rVV10": -1.85, "optB88-vdW": -1.7, "RPBE": -1.21}, "in_rev-vdW-DF2": {"copies_by_their_bonds": {"Br to 1 Si and 1 Ta": 6, "Br to 1 Si": 5, "Br to 1 Ta": 1}, "bonds_to_the_slab_Å": {"Br–Si": "2.27 to 2.88", "Br–Ta": "2.54 to 2.81"}, "to_the_nearest_other_copy_Å": "3.34 to 3.72", "mean_bader_charge_e": -0.55, "work_function_eV": 5.26, "largest_move_of_a_slab_atom_Å": 1.34, "the_last_copy_is_bonded": "Br to 1 Si and 1 Ta", "the_last_copy's_wavenumbers_cm-1": "93 109 180", "structure_Å": "Br 1.96 3.29 2.37; Br -1.75 10.44 1.55; Br 9.94 4.00 1.66; Br 0.90 7.55 1.61; Br 5.78 9.84 2.44; Br 12.95 2.00 2.31; Br -2.25 6.60 2.40; Br 9.50 8.72 1.21; Br 5.60 3.35 1.40; Br 3.95 6.26 0.69; Br 7.24 6.37 1.95; Br 2.30 10.91 1.66"}}, {"copies": 14, "per_nm²": 9.2, "mean_of_all_copies_eV": {"rev-vdW-DF2": -1.53, "r²SCAN+rVV10": -1.68, "optB88-vdW": -1.55, "RPBE": -1.02}, "in_rev-vdW-DF2": {"copies_by_their_bonds": {"Br to 1 Si and 1 Ta": 8, "Br to 1 Si": 6}, "bonds_to_the_slab_Å": {"Br–Si": "2.25 to 2.50", "Br–Ta": "2.66 to 2.81"}, "to_the_nearest_other_copy_Å": "3.20 to 3.67", "mean_bader_charge_e": -0.55, "work_function_eV": 5.21, "largest_move_of_a_slab_atom_Å": 1.53, "the_last_copy_is_bonded": "Br to 1 Si and 1 Ta", "the_last_copy's_wavenumbers_cm-1": "82 121 164", "structure_Å": "Br 1.21 10.15 2.39; Br 7.01 6.39 1.93; Br 13.58 0.80 2.81; Br 9.23 8.63 1.09; Br -2.31 6.98 2.40; Br 4.01 6.12 0.70; Br 2.60 -0.38 1.38; Br 8.48 1.59 1.80; Br 5.54 9.46 2.40; Br 5.58 3.18 1.35; Br -1.55 3.68 1.27; Br 9.73 4.69 1.58; Br 1.99 3.21 2.33; Br 0.93 6.84 1.43"}}, {"copies": 15, "per_nm²": 9.8, "mean_of_all_copies_eV": {"rev-vdW-DF2": -1.43, "r²SCAN+rVV10": -1.57, "optB88-vdW": -1.44, "RPBE": -0.9}, "in_rev-vdW-DF2": {"copies_by_their_bonds": {"Br to 1 Si": 6, "Br to 1 Si and 1 Ta": 6, "Br to 2 Si and 1 Ta": 1, "Br to 1 Si and 2 Ta": 1, "Br to 2 Si and 2 Ta": 1}, "bonds_to_the_slab_Å": {"Br–Si": "2.26 to 2.87", "Br–Ta": "2.66 to 2.85"}, "to_the_nearest_other_copy_Å": "3.14 to 3.48", "mean_bader_charge_e": -0.53, "work_function_eV": 5.15, "largest_move_of_a_slab_atom_Å": 1.51, "the_last_copy_is_bonded": "Br to 1 Si and 1 Ta", "the_last_copy's_wavenumbers_cm-1": "98 121 155", "structure_Å": "Br 6.83 6.80 1.94; Br 3.97 6.27 0.61; Br -1.87 6.52 2.47; Br 2.17 11.16 1.63; Br 9.09 2.76 2.40; Br 14.20 1.08 2.79; Br 12.30 3.40 1.38; Br 9.35 8.86 1.20; Br 1.32 4.73 2.34; Br 5.78 10.06 2.54; Br -1.53 9.38 1.20; Br 2.99 1.84 1.25; Br 9.65 5.60 1.12; Br 5.85 3.67 1.40; Br 1.38 7.94 1.66"}}, {"copies": 16, "per_nm²": 10.5, "mean_of_all_copies_eV": {"rev-vdW-DF2": -1.36, "r²SCAN+rVV10": -1.48, "optB88-vdW": -1.37, "RPBE": -0.81}, "in_rev-vdW-DF2": {"copies_by_their_bonds": {"Br to 1 Si and 1 Ta": 7, "Br to 1 Si": 6, "Br to 1 Si and 2 Ta": 1, "Br to 2 Si and 1 Ta": 1, "Br to 2 Si": 1}, "bonds_to_the_slab_Å": {"Br–Si": "2.27 to 2.81", "Br–Ta": "2.55 to 2.90"}, "to_the_nearest_other_copy_Å": "3.10 to 3.35", "mean_bader_charge_e": -0.54, "work_function_eV": 5.18, "largest_move_of_a_slab_atom_Å": 1.65, "the_last_copy_is_bonded": "Br to 1 Si", "the_last_copy's_wavenumbers_cm-1": "93 105 157", "structure_Å": "Br 9.29 4.52 1.62; Br 1.16 10.18 2.46; Br 2.84 4.48 2.88; Br 8.15 7.56 0.52; Br 0.39 2.78 0.70; Br -1.56 8.67 1.49; Br 3.65 7.97 1.46; Br 0.85 6.66 1.40; Br 12.08 2.18 2.77; Br 9.79 10.15 1.84; Br 6.26 9.70 2.31; Br 12.27 5.37 1.77; Br 5.83 2.92 1.30; Br 3.06 1.28 1.24; Br 8.52 1.27 1.83; Br 6.13 5.96 2.52"}}, {"copies": 18, "per_nm²": 11.8, "mean_of_all_copies_eV": {"rev-vdW-DF2": -1.06, "r²SCAN+rVV10": -1.16, "optB88-vdW": -1.07, "RPBE": -0.49}, "in_rev-vdW-DF2": {"copies_by_their_bonds": {"Br to 1 Si and 1 Ta": 6, "Br to 1 Si": 6, "Br to 2 Si and 1 Ta": 3, "Br to 1 Ta": 3}, "bonds_to_the_slab_Å": {"Br–Si": "2.33 to 2.85", "Br–Ta": "2.55 to 2.84"}, "to_the_nearest_other_copy_Å": "3.00 to 3.16", "mean_bader_charge_e": -0.5, "work_function_eV": 5.2, "largest_move_of_a_slab_atom_Å": 1.52, "the_last_copy_is_bonded": "Br to 1 Si", "the_last_copy's_wavenumbers_cm-1": "101 135 143", "structure_Å": "Br 7.07 9.60 0.65; Br 3.85 6.04 0.65; Br 4.43 9.14 3.14; Br 9.59 4.53 1.67; Br 3.51 3.30 2.03; Br -4.36 10.42 2.03; Br 1.73 8.41 1.68; Br 9.59 1.29 1.68; Br 1.21 5.58 3.14; Br -1.49 8.09 1.67; Br -1.50 4.85 1.68; Br 6.37 0.97 1.67; Br 12.29 2.03 3.14; Br 3.21 0.39 1.34; Br 0.63 2.48 0.65; Br 9.65 7.51 1.34; Br 6.43 3.95 1.34; Br 6.73 6.86 2.03"}}], "denser_layers": "With 19 copies PET-MAD's relaxations left no such layer: two copies came within bonding distance (16 starts); one of the slab's atoms left its site (12 starts); a copy rose out of contact with the slab (4 starts). DFT didn't try that count. So the last row is where the search ended, and a real layer may saturate before or after it.", "lower_structures": ["In rev-vdW-DF2, with 18 in the cell, a start in which one of the slab's atoms left its site ended 5.10 eV a cell lower, so that layer is at best metastable."], "whether_the_methods_agree_on_further_copies": {"margin_eV": 0.05, "on_each_member's_sign": {"agree": 5, "disagree": 0}, "on_each_pair's_order": {"agree": 6, "disagree": 2, "too_close_to_tell": 2}}, "doubts": ["Some of these results are doubtful; see the notes after them."], "notes_on_the_results": {"doubts": ["With 12, 14, 15, 16, 18 in the cell, atoms of the slab move by up to 1.6 Å, which the listed structures don't show. So those energies include a lifting of atoms or a rebuilding of the face, which wasn't searched for itself. They can lie several eV a cell above the lowest, so no further copy's energy is listed between such a row and the next."]}, "run_times": ["a search for a fragment's layers with the learned potential PET-MAD (109 atoms): 3,110 s on 16 vCPUs (AMD EPYC).", "anneals by molecular dynamics, and relaxations with a learned potential, and not DFT, 10 runs (88 to 105 atoms): 94 to 109 s each on one shared H100.", "relaxations with a learned potential, and not DFT, 10 runs (88 to 105 atoms): 1 to 2 s each on one shared H100.", "rev-vdW-DF2 relaxation of a slab in our DFT code, 39 runs (87 to 105 atoms): 36 to 694 s each on 16 vCPUs (AMD EPYC).", "rev-vdW-DF2 single point on a slab in our DFT code, with a search for lower electronic states, 12 runs (87 to 105 atoms): 24 to 489 s each on 16 vCPUs (AMD EPYC).", "r²SCAN+rVV10 single point on a slab in our DFT code, with a search for lower electronic states, 11 runs (87 to 105 atoms): 135 to 305 s each on 16 vCPUs (AMD EPYC).", "optB88-vdW single point on a slab in our DFT code, with a search for lower electronic states, 11 runs (87 to 105 atoms): 43 to 107 s each on 16 vCPUs (AMD EPYC).", "RPBE single point on a slab in our DFT code, with a search for lower electronic states, 11 runs (87 to 105 atoms): 48 to 94 s each on 16 vCPUs (AMD EPYC).", "rev-vdW-DF2 force constants of an adsorbate by finite differences in our DFT code, 10 runs (88 to 105 atoms): 130 to 231 s each on 16 vCPUs (AMD EPYC)."]}